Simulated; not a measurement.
{"formula": "CaMg2RuH8", "space_group": "P-3m1", "property": "orbital make-up of the electronic states", "method": {"name": "r²SCAN, with Löwdin's projections of the states", "program": "our DFT code", "known_error": "In our tests on 61 crystals, our DFT code and VASP agreed within 0.05 eV on a centre and 1 point on a share nine times in ten, but another choice of orbitals often changes a share by 10 to 60% of itself, and typically moves a centre by 0.1 eV, or by 0.3 for an early metal's d and 0.7 for a metal's p."}, "notes": ["Our DFT code projects the states on free atoms' orbitals, made orthogonal by Löwdin's method, and our own script averages over energy, so counts and shares are approximate.", "A shell's centre is the mean energy of the middle 80% of its filled states, over all its element's atoms, and its marks are the means around their 10% and 90% points. Its count includes its share of the bonds, so a formally empty shell has one too.", "Energies are from the valence-band top, and states are counted down to −12 eV. A shell may have gaps between its marks, so its centre is a mean and needn't be a level. Weight in a distant band can pull a mark far out, and the centre too.", "The shares of the highest filled and the lowest empty state are means over any states that are degenerate with them. Those within 0.3 eV can differ, since a flatter band nearby can outweigh that state.", "The rest of the states lies in shells that aren't named, such as most elements' outer s, or in no orbital, as between the atoms. Most metals' empty p shells aren't projected on, so their neighbours' counts and shares take in part of that weight.", "The empty d shell of Ca is projected on for the shares, and not for the counts.", "The d shell of Ca is wide enough to take in part of the neighbours' states, so its weight in the filled states can be too high.", "The remaining notes are on the crystal's structure and ground state.", "The gap in r²SCAN is typically 20 to 30% too narrow, by our tests."], "structure": {"cell": {"a": 4.582, "c": 6.276}, "sites": [["Ca", "1a", 0, 0, 0], ["Mg", "2d", "1/3", "2/3", 0.3644], ["Ru", "1b", 0, 0, 0.5], ["H", "2d", "1/3", "2/3", 0.0643], ["H", "6i", 0.1683, 0.8317, 0.6613]], "relaxed_in": "r²SCAN", "starting_structure": "a calculated one, made by putting other elements into a structure from the Materials Project or the Crystallography Open Database and relaxing it with the learned potential PET-OMat"}, "values": {"filled_shells": {"Ru 4d": {"electrons_per_atom": 7.9, "centre_eV": -1.77, "lower_mark_eV": -4.9, "upper_mark_eV": -0.6}, "H 1s": {"electrons_per_atom": 1.4, "centre_eV": -3.0, "lower_mark_eV": -5.9, "upper_mark_eV": -0.9}}, "shares_within_0.3_eV_of_the_valence_band_top_percent": {"H 1s": 80, "Ru 4d": 9, "Ca 3d": 5, "the rest": 7}, "shares_within_0.3_eV_of_the_conduction_band_bottom_percent": {"Ru 4d": 36, "Ca 3d": 33, "H 1s": 18, "the rest": 13}, "shares_of_the_highest_filled_state_percent": {"H 1s": 85, "Ru 4d": 6, "the rest": 8}, "shares_of_the_lowest_empty_state_percent": {"Ru 4d": 39, "Ca 3d": 32, "H 1s": 18, "the rest": 11}}, "ground_state": {"method": "r²SCAN", "program": "our DFT code", "energy_above_hull_meV_per_atom": 20, "magnetic_order": "none"}, "run_times": {"this_property": ["Our DFT code, r²SCAN single point with density of states, 2 runs (12 atoms, 196 k-points, 1,764-point k-mesh for the density of states): 4 to 6 s each on 16 vCPUs (AMD EPYC).", "Of these, the runs added for the analysis of the shells (methods run: r²SCAN) used 64 vCPU-seconds.", "Of these, the runs added for the analysis of the band edges (methods run: r²SCAN) used 96 vCPU-seconds.", "A calculation may also rest on runs that weren't added for it."]}}